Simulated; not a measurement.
{"formula": "KIn2PuBr6", "space_group": "R3", "property": "electric field gradients and quadrupole couplings", "method": {"name": "r²SCAN+U (U = 1 eV on Pu)", "program": "dft", "known_error": "In our tests on 74 crystals, none a known magnet or with a U, 83 quadrupole couplings lay typically 10% from the measured ones, but small ones can be far off, and in four salts with nearly degenerate d orbitals Fe's Mössbauer splittings were mostly 1.6 to 3 times too large."}, "notes": ["The gradients are for atoms at rest. Vzz is the tensor's principal value of largest size. A coupling is the size of eQVzz/h, for the isotope's tabulated quadrupole moment Q (Stone, IAEA, INDC(NDS)-0833, 2021). A site's number counts its element's sites in the structure's order.", "Spin–orbit coupling is left out, which can move the gradients at and beside In and Pu. In our tests it moved some heavy elements' by next to nothing, and Bi's in Bi₂Se₃ by over half.", "The remaining notes are on the crystal's structure and ground state.", "r²SCAN+U can choose the wrong magnetic order, or give one to a crystal that really has none."], "caution": "Some of these results are doubtful; see the notes after them.", "values": {"sites": {"K": {"Vzz_1e21_V_per_m2": 0.72, "asymmetry": 0.18, "isotope": "39K", "quadrupole_coupling_size_MHz": 1.05, "highest_NQR_line_MHz": 0.529}, "In1": {"Vzz_1e21_V_per_m2": 0.93, "asymmetry": 0.15, "isotope": "115In", "quadrupole_coupling_size_MHz": 17.4, "highest_NQR_line_MHz": 2.9}, "In2": {"Vzz_1e21_V_per_m2": -1.64, "asymmetry": 0.07, "isotope": "115In", "quadrupole_coupling_size_MHz": 30.6, "highest_NQR_line_MHz": 5.1}, "Pu": {"Vzz_1e21_V_per_m2": null}, "Br1": {"Vzz_1e21_V_per_m2": -7.03, "asymmetry": 0.47, "isotope": "79Br", "quadrupole_coupling_size_MHz": 52.5, "highest_NQR_line_MHz": 27.2}, "Br2": {"Vzz_1e21_V_per_m2": 7.04, "asymmetry": 0.84, "isotope": "79Br", "quadrupole_coupling_size_MHz": 52.6, "highest_NQR_line_MHz": 29.2}}}, "structure": {"cell": {"a": 8.207, "c": 20.187}, "sites": [["K", "3a", 0, 0, 0], ["In", "3a", 0, 0, 0.2104], ["In", "3a", 0, 0, 0.7192], ["Pu", "3a", 0, 0, 0.5106], ["Br", "9b", 0.0138, 0.7355, 0.6031], ["Br", "9b", 0.069, 0.3395, 0.104]], "relaxed_in": "r²SCAN+U (U = 1 eV on Pu)", "starting_structure": "a calculated one from the Alexandria database"}, "ground_state": {"method": "r²SCAN+U", "program": "dft", "energy_above_hull_meV_per_atom": 31, "magnetic_order": "ferromagnetic", "kind_of_order_is_decided_in_this_method": false}, "notes_on_the_results": {"notes": ["In 10²¹ V/m², Vzz comes out as +5.56 (asymmetry 0.63) at Pu. That isn't given as a value, since the f shell may be partly filled, and this calculation can't be relied on for which of its orbitals are filled.", "By Löwdin's projections, Br1's p orbital along the axis of Vzz holds 1.86 electrons, and the two across it 1.78 each on average; Br2's p orbital along the axis of Vzz holds 1.77 electrons, and the two across it 1.83 each on average. These counts move charge from anions to cations, so they compare only between sites with like neighbours, and to about 0.03 electron. In our tests an imbalance of under 0.2 electron followed the gradient poorly.", "The gradients are those of the magnetic state, whose order, uneven filling of the orbitals or slight distortion can give a site a gradient or an asymmetry that the structure's symmetry forbids. Where it makes a site's atoms differ, the largest is given. Vzz runs from −7.03 to −6.19 at Br1 and from −5.55 to +7.04 at Br2. An NQR line leaves out the hyperfine field of that order, which would split it.", "Where the asymmetry is near 1, Vzz's sign and axis say little.", "The remaining notes are on the crystal's structure and ground state.", "The ground state's moments on plutonium are the spins alone, without the orbital moments that spin–orbit coupling brings. The real moments on plutonium, and their order, may be quite different, or they may vanish.", "The magnetic order is undecided, since the lowest states are too close to rank with confidence. The spins lie 8.2 Å or more apart and hardly couple, so they would be paramagnetic at all but the lowest temperatures.", "The gap depends on the order: in r²SCAN+U and on the same k-points, another state, with opposed spins and no net moment, has a gap that is 0.07 eV wider.", "An order of the f orbitals strains the crystal by up to 0.3% and shifts atoms by up to 0.04 Å, which is averaged out in the structure that is given.", "The electrons with a U may settle in several states, and this is the lowest that a search found in this cell."]}, "run_times": {"this_property": ["r²SCAN+U single point with electric field gradients (10 atoms, 144 k-points, spin-polarised): 3.6 min on 16 vCPUs (AMD EPYC).", "r²SCAN+U single point (10 atoms, 144 k-points, spin-polarised): 2.4 min on 16 vCPUs (Intel Xeon).", "Together these used 95 vCPU-minutes."]}}